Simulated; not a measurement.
{"formula": "CdSiAs2", "space_group": "I-42d", "property": "relaxed structure and ground state", "method": {"name": "OFR2", "program": "VASP 6.6.1", "in_general": "The crystal is relaxed with density functional theory in VASP, a plane-wave PAW code, using OFR2, a meta-GGA functional that takes the density's Laplacian in place of the orbitals' kinetic energy, with spin. DFT starts from a learned potential's guess (PET-MAD or PET-OMat) where that lies near the starting structure, and from the starting structure too where the guess goes far. A few collinear magnetic orders are tried wherever a moment survives, and the relaxation keeps the starting symmetry unless such an order lowers it. All this is at 0 K, for perfectly ordered crystals, without zero-point energy, spin–orbit coupling, a Hubbard U or long-range dispersion forces. VASP gives the energies, forces and stresses, and our own optimiser moves the atoms and the cell, with the stress corrected for the finite cutoff. In our tests 14 of 17 magnets with up to four atoms gave a result, for 4 to 38 core-hours each, and most larger ones hadn't after three hours on 16 CPUs. Its stress missed its energy's slope by enough to move the volumes of elemental H, Mn and Fe by 4 to 5%, and its forces on Zr were noisy by up to 0.08 eV/Å. Two elements that it doesn't take here converged in it to energies that seem too low by over 0.1 eV per atom, and a compound could do the same.", "caveats": ["In our tests this functional took one or more elements, which it isn't run on, to energies that seem too low by over 0.1 eV per atom. A compound could do the same."]}, "structure": {"cell": {"a": 5.877, "c": 10.925}, "sites": [["Cd", "4a", 0, 0, 0], ["Si", "4b", 0, 0, 0.5], ["As", "8d", 0.288, 0.25, 0.125]], "relaxed_in": "OFR2", "starting_structure": "a calculated one from the Materials Project", "before_relaxation": {"space_group": "I-42d", "cell": {"a": 5.915, "c": 10.983}, "sites": [["Cd", "4a", 0, 0, 0], ["Si", "4b", 0, 0, 0.5], ["As", "8d", 0.2907, 0.25, 0.125]]}}, "values": {"volume_Å3_per_atom": 23.58, "density_g_per_cm3": 5.11, "formation_energy_eV_per_atom": -0.16, "band_gap_eV": 0.88, "least_direct_gap_eV": 0.88, "magnetic_order": "none"}, "notes_on_the_results": {"notes": ["Relaxed CdSiAs₂: space group I-42d, 8 atoms in the primitive cell, 23.58 Å³ per atom, 5.11 g/cm³", "Neighbours: Cd has 4 As at 2.62 Å [CdAs₄ tetrahedron, angles 106 to 117°]. Si has 4 As at 2.36 Å [SiAs₄ tetrahedron]. As has 2 Si at 2.36 Å (116° apart) and 2 Cd at 2.62 Å.", "Formation energy: −0.160 eV per atom, from hcp Cd (space group P6_3/mmc), Si (space group Fd-3m) and grey As (space group R-3m).", "Magnetism: no moments survive from a start with parallel spins.", "Band gap (OFR2): 0.88 eV, direct, at Γ."]}, "run_times": {"this_calculation": ["VASP, OFR2 single point, 3 runs (8 atoms): from 2.4 min (3×3×3 k-mesh, spin-polarised, light settings) to 3.1 min (128 k-points) on 4 vCPUs (AMD EPYC), summing to 8.3 min.", "The learned potential PET-OMat, finite-difference Hessian to precondition DFT's relaxation (8 atoms): 10 s on 4 vCPUs (AMD EPYC).", "VASP, OFR2 relaxation (8 atoms, 75 k-points, 3 steps): 2.1 min on 16 vCPUs (AMD EPYC).", "VASP, OFR2 single point with band energies (8 atoms, 5×5×5 k-mesh, bands at 73 k-points): 2.6 min on 16 vCPUs (AMD EPYC).", "Together these used 1.8 vCPU-hours."]}}